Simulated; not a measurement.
{"formula": "Li3AuS2", "space_group": "Ibam", "property": "Mössbauer parameters", "of": {"nucleus": "197Au"}, "method": {"name": "r²SCAN", "program": "dft", "known_error": "Those of linear gold(I) were 11 to 38% too small, and those of square-planar gold(III) up to 1.9 mm/s off, most of all where the measured one is near zero."}, "notes": ["Spin–orbit coupling is left out, which can move the gradients at and beside Au. In our tests it moved some heavy elements' by next to nothing, and Bi's in Bi₂Se₃ by over half.", "The remaining notes are on the crystal's structure and ground state.", "The gap in r²SCAN is typically 20 to 30% too narrow, by our tests.", "With spin–orbit coupling a gap in r²SCAN is usually too narrow, so it needn't be nearer the real one than the gap without."], "caution": "The crystal's structure or ground state is in some doubt; see the notes after the results.", "values": {"sites": {"Au": {"isomer_shift_mm_per_s": null, "quadrupole_splitting_mm_per_s": -5.44, "Vzz_1e21_V_per_m2": -50.1, "asymmetry": 0.38, "Vzz_axis": "towards a neighbouring S"}}}, "structure": {"cell": {"a": 5.786, "b": 11.268, "c": 6.295}, "sites": [["Li", "4a", 0, 0, 0.25], ["Li", "8g", 0, 0.2723, 0.25], ["Au", "4d", 0.5, 0, 0], ["S", "8j", 0.2069, 0.1411, 0]], "relaxed_in": "r²SCAN", "starting_structure": "a measured one from the Crystallography Open Database"}, "ground_state": {"method": "r²SCAN", "program": "dft", "energy_above_hull_meV_per_atom": 0, "magnetic_order": "none"}, "notes_on_the_results": {"notes": ["The parameters are for atoms at rest. Velocities are for the γ ray of 77.3 keV. The splitting has the sign of eQVzz, for the ground level's tabulated quadrupole moment Q of +547 mb (Stone, IAEA, INDC(NDS)-0833, 2021).", "At Au the isomer shift comes out as +2.31 mm/s.", "By Löwdin's projections in the DFT code, Au's d orbitals hold 9.71 electrons, and dxy + dx²−y² − (dxz + dyz)/2 − dz² is +0.23, with z along the axis of Vzz. These counts move charge from anions to cations, so they compare only between sites with like neighbours, and to about 0.03 electron. A positive imbalance makes Vzz more positive, but uneven p orbitals, which aren't counted, often outweigh it.", "The isomer shift is against a source in Pt, from the density at the nucleus by a straight line that is fitted to the measured shifts of 12 sites. It misses those by nearly a fifth of their range, so the shift isn't given as a value.", "The remaining notes are on the crystal's structure and ground state.", "Learned potentials relaxed some other structures of this formula and put them higher, and DFT didn't calculate them, so one may still be lower."]}, "run_times": {"this_property": ["r²SCAN single point with electric field gradients (12 atoms, 200 k-points): 28 s on 4 vCPUs (Intel Xeon).", "r²SCAN single point (12 atoms, 200 k-points): 12 s on 4 vCPUs (AMD EPYC).", "Together these used 2.7 vCPU-minutes."]}}